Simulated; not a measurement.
{"step": "NH3* → NH2* + H*", "face": "Ru(0001)", "about": "Part of a network of reactions for the thermal atomic layer deposition of Ru on itself. The slab was cut from the crystal at rev-vdW-DF2's lattice (a = 2.711, c = 4.276 Å), and is 6.4 Å thick, with its lowest 50% of atoms held. In rev-vdW-DF2's tests of this slab with Cl, CO and an adatom, a finer k-mesh than the energies' moved an energy of adsorption by up to 0.01 eV (0.5%), a wider cell (where the site was the same) by 0.01 eV (0.6%), and more held layers by 0.07 eV (3.3%), where the percentages are of those energies' mean size.", "method": "Plane-wave PAW DFT in our DFT code. rev-vdW-DF2 made the structures and vibrations, from starts that learned potentials proposed, and r²SCAN+rVV10, optB88-vdW and RPBE are single points on those structures. optB88-vdW is close kin to rev-vdW-DF2, so their agreement shows little, and RPBE has no dispersion, so it binds large fragments too weakly. A star marks what is adsorbed. Each fragment is alone in its cell on a clean face, where a film that grows is crowded and rough. Energies are electronic, with no zero-point energy unless they say so. The slab is Ru64, with its lowest 32 atoms held, in a cell of 1.02 nm² by 22.5 Å, with a dipole correction. Its k-mesh is 2×2 shifted for structures and 3×3 shifted for energies, which are extrapolated from a Gaussian smearing of 0.2 eV. Each energy had a search for lower electronic states. rev-vdW-DF2's also tested for a magnet, and the other methods have spin only where it found one. Wavenumbers are with the slab held still, so by the reduced mass the stretch of a bond to one of its atoms is too low, by up to about half where that atom is much the lighter. Reactants and products are each at their lowest found, and apart, from runs that aren't among those timed here. Free molecules and solids were relaxed in rev-vdW-DF2 too, in cells and meshes of their own, and each method has one cutoff for them and the slab. Atoms count as bonded within 1.22 times the sum of their covalent radii plus 0.1 Å, and hollows of different stacking aren't told apart.", "search": "The learned potential PET-MAD began 18 scans and 40 guesses with the bonds half made, and refined the lowest, which it also tried at 24 other places. Another learned potential climbed from 32 copies of the lowest tops. DFT tried 4 of the lowest paths, and a lower one may exist. Moves between sites and conformers are taken to be faster than the step. One calculator jumped between all these structures, which is the likely cause of any warning on its trajectory's energy.", "known_errors": ["Against 15 barriers of small molecules on Ru, Rh, Ir and NiAl, derived from measurements (three are those of functionals that match molecular beams, one of them RPBE), the mean absolute error was 0.41 eV (46% of the mean size) in rev-vdW-DF2, 0.50 (55%) in r²SCAN+rVV10, 0.35 (39%) in optB88-vdW and 0.16 (18%) in RPBE. On average rev-vdW-DF2 put the 7 from the gas 0.56 eV (77%) too low, the 5 splittings on the surface 0.29 eV (31%) too low and the 3 recombinations 0.28 eV (22%) too high. In rev-vdW-DF2, 29 differences between them of over 0.2 eV (0.87 on average) were 58% off, and 86% had the right sign. So rev-vdW-DF2 missed our pass mark (0.2 eV and 25%, with differences under 50% off and 85% right in sign). RPBE met it. Trends between faces are barely tested. No measured case had a halogen, a precursor or a large ligand, or was on Mo or a silicide.", "A random 162 steps were searched again on PET-MAD alone, about three times as hard and from another seed. In rev-vdW-DF2 its top was over 0.1 eV lower (about 14% of a typical barrier) in 24, and that much higher in 11. Only 10 of the lower ones were converged saddles that lead to the products, and those were at most 0.5 eV lower.", "As a test of the program alone, VASP made r²SCAN+rVV10 single points on the same structures for 1099 steps of smaller fragments without spin. Its barriers differed from our DFT code's by a mean 0.004 eV (0.6% of their mean size), and by at most 0.03."], "outcome": "The top is a saddle that was converged on DFT's forces, with a negative curvature along its mode. DFT relaxations from its two sides gave the structures before and after it. Those could stop at 0.05 eV/Å, so either may be a shelf and no true minimum.", "top_above_the_reactants_eV": {"rev-vdW-DF2": 1.21, "r²SCAN+rVV10": 1.24, "optB88-vdW": 1.27, "RPBE": 1.36, "range": "0.15 eV, 12% of their mean size (0.06 eV without RPBE)"}, "top_above_the_free_molecule_eV": {"rev-vdW-DF2": 0.03, "r²SCAN+rVV10": -0.06, "optB88-vdW": 0.1, "RPBE": 0.72, "range": "0.78 eV, 343% of their mean size (0.16 eV without RPBE)", "signs": "differ"}, "reaction_energy_eV": {"rev-vdW-DF2": -0.18, "r²SCAN+rVV10": -0.24, "optB88-vdW": -0.12, "RPBE": -0.01, "range": "0.23 eV, 167% of their mean size (0.12 eV without RPBE)", "signs": "too near zero to tell"}, "rates": {"about": "By transition-state theory, at kT/h over the highest in free energy of the top and the two sides, with no tunnelling, diffusion or count of equivalent paths. Where two fragments meet, a constant is per site, and is to be multiplied by both coverages. The adsorbate's atoms vibrate harmonically on a rigid slab, with imaginary modes and those under 50 cm⁻¹ raised to that, which understates the entropy of what is loosely bound.", "°C": [200, 300, 400], "forward": {"rev-vdW-DF2_zero_point_change_to_the_top_eV": -0.18, "rev-vdW-DF2_prefactor_over_the_top_at_300_°C_per_s": "1.2e+12", "log10_rate_constant_per_s": {"rev-vdW-DF2": [1.0, 3.0, 4.4], "r²SCAN+rVV10": [0.7, 2.8, 4.2], "optB88-vdW": [0.4, 2.5, 3.9], "RPBE": [-0.6, 1.7, 3.2], "range": [1.6, 1.3, 1.2], "range_without_RPBE": [0.6, 0.5, 0.5]}}, "backward": {"rev-vdW-DF2_zero_point_change_to_the_top_eV": -0.02, "rev-vdW-DF2_prefactor_over_the_top_at_300_°C_per_s": "1.9e+13", "log10_rate_constant_per_s": {"rev-vdW-DF2": [-1.4, 1.2, 3.1], "r²SCAN+rVV10": [-2.3, 0.5, 2.4], "optB88-vdW": [-1.4, 1.2, 3.1], "RPBE": [-1.2, 1.4, 3.2], "range": [1.1, 0.9, 0.8], "range_without_RPBE": [0.9, 0.7, 0.7]}}, "from_the_gas": {"about": "Of an ideal gas that is trapped at every collision, and then either leaves or takes this step, on 15 sites a nm².", "collisions_per_site_and_s_at_10_Pa": [20000.0, 18000.0, 16000.0], "log10_chance_per_collision": {"rev-vdW-DF2": [-2.6, -2.7, -2.6], "r²SCAN+rVV10": [-1.7, -1.9, -2.0], "optB88-vdW": [-3.5, -3.3, -3.2], "RPBE": [-10.1, -8.8, -7.8], "range": [8.4, 6.9, 5.8], "range_without_RPBE": [1.8, 1.4, 1.2]}}}, "in_rev-vdW-DF2": {"apart": {"NH3*": "N to 1 Ru", "H*": "H to 3 Ru", "NH2*": "N to 2 Ru"}, "along_the_path": {"before": {"eV_against_the_top_on_the_structures_mesh": -1.21, "parting_N1–H4_Å": 1.02, "bonded": "N to 1 Ru"}, "top": {"eV_against_the_top_on_the_structures_mesh": 0.0, "parting_N1–H4_Å": 1.42, "bonded": "N to 2 Ru; H to 1 Ru"}, "after": {"eV_against_the_top_on_the_structures_mesh": -1.36, "parting_N1–H4_Å": 2.94, "bonded": "N to 2 Ru; H to 3 Ru"}}, "at_the_top": {"bonds_to_the_slab_Å": {"N1–Ru(s)": [2.2, 2.2], "H4–Ru(s)": [1.72]}, "own_bonds_Å": {"N1–H2": 1.03, "N1–H3": 1.03}, "bader_charge_e": -0.11, "bader_charges_e": {"N1": -0.98, "H2": 0.38, "H3": 0.39, "H4": 0.11}, "work_function_eV": {"clean": 5.3, "with_it": 4.64}, "d_band_centre_of_the_bonded_atoms_when_clean_eV": -1.46, "largest_move_of_a_slab_atom_Å": 0.08, "wavenumbers_cm-1": "1206i 155 218 250 441 602 908 972 1485 1692 3297 3390", "structure_Å": "N1 0.00 0.00 1.82; H2 -0.16 -0.84 2.40; H3 -0.08 0.83 2.41; H4 1.41 -0.13 1.79; Ru(s) -1.31 0.06 0.05; Ru(s) 1.35 0.04 0.08"}}, "notes": ["No barrier was sought between the gas and its adsorbed state."], "run_times": ["a search for a fragment's poses with the learned potential PET-MAD (68 atoms): 71 s on 16 vCPUs (AMD EPYC).", "a search for a step's saddles with the learned potential PET-MAD (68 atoms): 505 s on 16 vCPUs (AMD EPYC).", "rev-vdW-DF2 search for a saddle and its ends in our DFT code, with the learned potential PET-MAD choosing the steps, 2 runs (68 atoms): 314 to 464 s each on 16 vCPUs (AMD EPYC).", "rev-vdW-DF2 relaxation of a slab in our DFT code (64 atoms): 29 s on 16 vCPUs (AMD EPYC).", "rev-vdW-DF2 single point on a slab in our DFT code, with a search for lower electronic states, 3 runs (64 to 68 atoms): 16 to 310 s each on 16 vCPUs (AMD EPYC).", "r²SCAN+rVV10 single point on a slab in our DFT code, with a search for lower electronic states, 2 runs (64 to 68 atoms): 97 to 130 s each on 16 vCPUs (AMD EPYC).", "optB88-vdW single point on a slab in our DFT code, with a search for lower electronic states, 2 runs (64 to 68 atoms): 32 to 34 s each on 16 vCPUs (AMD EPYC).", "RPBE single point on a slab in our DFT code, with a search for lower electronic states, 2 runs (64 to 68 atoms): 24 to 28 s each on 16 vCPUs (AMD EPYC).", "searches for saddles and their ends with a learned potential, and not DFT (68 atoms): 14 s on one shared H100.", "rev-vdW-DF2 force constants of an adsorbate by finite differences in our DFT code (68 atoms): 267 s on 16 vCPUs (AMD EPYC)."]}